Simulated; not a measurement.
{"series": "Permittivity and gap: perovskite SrTiO₃ with 2 M for Sr in 8 formula units, with its cations in a quasi-random order, stress-free", "what_changes": "M", "about": "These values are gathered from the members' own records, and the series may have further members that aren't given here. A pair of members is compared in the methods that have both. The methods disagree on it if two put it in opposite orders, each by more than any stated margin, and it's otherwise too close to tell if one is within that margin. Signs are counted likewise. A percentage is null where the mean size is within the margin. Agreement between methods doesn't show that they're right.", "quantities": [{"quantity": "1000 over the mean static permittivity", "methods_and_checks": ["DFT in VASP at 0 K, in small ordered cells, from structures that the learned potential PET-MAD proposed. Each functional has its own relaxations. A ferroelectric cell's permittivity is that of one frozen domain. So a dopant or strain that makes it more polar can lower it here, and yet raise it at room temperature, by bringing the Curie point nearer. No such permittivity has a check against measurements. Of the checks against measurements that bear on such cells, r²SCAN+rVV10 passed 2 and missed 3, as the members' records say. It missed the check of changes with doping and alloying. A doped cell is one arrangement in one shape of cell, either of which can decide the sign of a change. Undoped SrTiO₃ is slightly ferroelectric here in r²SCAN+rVV10 and PBEsol, but not in the LDA, so a change that undoes this can raise its permittivity. The real crystal isn't polar even when cold, because of its ions' quantum motion, which is left out here."], "members": [{"member": "Ba", "note": "As the cell repeats, its added Ba atoms form endless rows of sites under 4 Å apart. By formal charges, its ions' shifts give a polarisation in µC/cm² of 14 in r²SCAN+rVV10, 16.2 in PBEsol and 9.3 in the LDA. Its own record lists a doubt.", "r²SCAN+rVV10": 2.7, "PBEsol": 4.2, "LDA": 2.2}, {"member": "Ca", "note": "As the cell repeats, its added Ca atoms form endless rows of sites under 4 Å apart. Its own record lists a doubt."}, {"member": "Pb", "note": "As the cell repeats, its added Pb atoms form endless rows of sites under 4 Å apart. By formal charges, its ions' shifts give a polarisation in µC/cm² of 20.1 in r²SCAN+rVV10, 21.7 in PBEsol and 15.7 in the LDA. Its own record lists a doubt."}]}, {"quantity": "the permittivity between fields of ±1 MV/cm along the most polarisable axis", "methods_and_checks": ["DFT in VASP at 0 K, in small ordered cells, from structures that the learned potential PET-MAD proposed. Each functional has its own relaxations. Of the checks against measurements that bear on such cells, r²SCAN+rVV10 passed none and missed 1, as the members' records say. A doped cell is one arrangement in one shape of cell, either of which can decide the sign of a change."], "members": [{"member": "Ba", "note": "As the cell repeats, its added Ba atoms form endless rows of sites under 4 Å apart. The field switches it in every functional. Its own record lists a doubt.", "r²SCAN+rVV10": 236.0, "PBEsol": 251.0, "LDA": 234.0}, {"member": "Ca", "note": "As the cell repeats, its added Ca atoms form endless rows of sites under 4 Å apart. Its own record lists a doubt."}, {"member": "Pb", "note": "As the cell repeats, its added Pb atoms form endless rows of sites under 4 Å apart. Its own record lists a doubt.", "r²SCAN+rVV10": 266.0, "PBEsol": 262.0, "LDA": 255.0}]}, {"quantity": "the gap, in eV", "methods_and_checks": ["DFT in VASP at 0 K, in small ordered cells, from structures that the learned potential PET-MAD proposed. Each functional has its own relaxations, but for the hybrids and any G₀W₀, which are on the r²SCAN+rVV10 structures. Of the checks against measurements that bear on such cells, HSE06 passed 1 and missed none, as the members' records say. A doped cell is one arrangement in one shape of cell, either of which can decide the sign of a change."], "members": [{"member": "Ba", "note": "As the cell repeats, its added Ba atoms form endless rows of sites under 4 Å apart. Its own record lists a doubt.", "r²SCAN+rVV10": 2.37, "PBEsol": 2.0, "LDA": 1.88, "HSE06": 3.48, "dielectric-dependent hybrid": 3.41}, {"member": "Ca", "note": "As the cell repeats, its added Ca atoms form endless rows of sites under 4 Å apart. Its own record lists a doubt.", "r²SCAN+rVV10": 2.49, "PBEsol": 2.1, "LDA": 2.11, "HSE06": 3.62, "dielectric-dependent hybrid": 3.57}, {"member": "Pb", "note": "As the cell repeats, its added Pb atoms form endless rows of sites under 4 Å apart. Its own record lists a doubt.", "r²SCAN+rVV10": 2.45, "PBEsol": 2.11, "LDA": 2.02, "HSE06": 3.56, "dielectric-dependent hybrid": 3.44}], "agreement": {"margin": 0.02, "all methods": {"on_each_member's_sign": {"agree": 3, "disagree": 0}, "on_each_pair's_order": {"agree": 2, "disagree": 0, "too_close_to_tell": 1}}, "PBEsol against r²SCAN+rVV10": {"on_each_member's_sign": {"agree": 3, "disagree": 0}, "on_each_pair's_order": {"agree": 2, "disagree": 0, "too_close_to_tell": 1}, "mean_difference": -0.367, "mean_absolute_difference_as_percent_of_the_mean_size": 15.0, "mean_absolute_difference_in_changes_between_members_as_percent_of_their_mean_size": 41.7}, "LDA against r²SCAN+rVV10": {"on_each_member's_sign": {"agree": 3, "disagree": 0}, "on_each_pair's_order": {"agree": 3, "disagree": 0}, "mean_difference": -0.433, "mean_absolute_difference_as_percent_of_the_mean_size": 17.8, "mean_absolute_difference_in_changes_between_members_as_percent_of_their_mean_size": 91.7}, "HSE06 against r²SCAN+rVV10": {"on_each_member's_sign": {"agree": 3, "disagree": 0}, "on_each_pair's_order": {"agree": 3, "disagree": 0}, "mean_difference": 1.12, "mean_absolute_difference_as_percent_of_the_mean_size": 45.8, "mean_absolute_difference_in_changes_between_members_as_percent_of_their_mean_size": 16.7}, "dielectric-dependent hybrid against r²SCAN+rVV10": {"on_each_member's_sign": {"agree": 3, "disagree": 0}, "on_each_pair's_order": {"agree": 3, "disagree": 0}, "mean_difference": 1.04, "mean_absolute_difference_as_percent_of_the_mean_size": 42.5, "mean_absolute_difference_in_changes_between_members_as_percent_of_their_mean_size": 75.0}}}]}